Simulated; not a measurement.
{"material": "amorphous Co₈₅Hf₁₅", "nominal_atomic_percent": {"Co": 85.0, "Hf": 15.0}, "how_its_cells_were_made": "The learned potential PET-OMat-S 1.0 cooled 4 melts of about 100 atoms (starting temperature 1900 to 2000 K) at 15 to 16 K/ps, with its pressure corrected to DFT's, to 45% of their starting temperature, and then to 300 K in a few ps. VASP, in r²SCAN at one k-point, with collinear spin from a ferromagnetic start, then relaxed each glass's atoms and volume at 0 K. So fast a quench leaves more disorder than a real glass has, and the composition may really crystallise or unmix.", "cell": "Number 4 of 4. One cell's values scatter about the glass's.", "atoms_in_the_cell": {"Co": 86, "Hf": 15}, "structure": {"method": "A learned potential's quench, relaxed in r²SCAN by VASP.", "cubic_cell_side_angstrom": 10.751, "positions_angstrom": {"Co": [[8.66, 6.83, 8.88], [10.1, 6.57, 6.7], [4.88, 5.83, 8.35], [4.47, 0.67, 5.14], [5.76, 5.3, 4.96], [2.18, 0.06, 5.1], [6.26, 3.65, 3.23], [3.93, 8.17, 7.86], [10.3, 5.15, 2.87], [4.13, 7.48, 10.16], [5.08, 4.35, 1.29], [8.55, 3.07, 3.32], [1.97, 8.07, 9.28], [6.33, 8.23, 2.03], [3.78, 2.68, 10.7], [7.15, 3.32, 5.35], [5.05, 0.67, 0.01], [8.13, 2.93, 7.41], [1.38, 0.79, 2.81], [2.76, 2.28, 3.9], [7.9, 4.68, 1.73], [6.1, 5.97, 2.66], [9.1, 9.54, 6.01], [9.68, 4.59, 8.22], [10.68, 8.14, 10.65], [9.15, 9.04, 1.89], [1.11, 6.46, 4.93], [9.21, 1.95, 9.85], [0.46, 1.82, 4.87], [6.21, 7.74, 8.45], [4.42, 7.16, 3.95], [8.01, 7.65, 6.58], [0.63, 1.52, 0.46], [5.39, 7.29, 6.22], [2.55, 1.24, 9.29], [7.87, 9.26, 8.55], [6.42, 1.25, 3.76], [4.29, 9.26, 1.44], [6.2, 1.46, 6.64], [6.86, 7.51, 4.39], [3.38, 3.8, 8.44], [0.11, 0.24, 6.5], [1.32, 10.1, 10.1], [7.96, 5.37, 4.15], [0.26, 7.4, 2.13], [5.88, 10.54, 8.62], [1.96, 9.93, 7.64], [5.97, 9.06, 10.48], [8.61, 0.54, 7.9], [3.69, 9.81, 9.67], [7.8, 9.66, 3.7], [4.04, 6.68, 1.63], [0.53, 9.87, 1.53], [2.6, 5.98, 8.66], [7.52, 0.16, 10.45], [3.73, 5.11, 10.45], [6.45, 10.59, 1.83], [6.89, 1.92, 9.0], [9.71, 3.26, 0.98], [3.99, 10.73, 7.26], [0.3, 0.88, 8.72], [10.39, 2.49, 7.27], [8.07, 4.1, 9.79], [0.77, 8.86, 5.65], [0.35, 6.33, 8.87], [4.76, 2.99, 4.93], [4.5, 2.27, 2.26], [8.22, 8.3, 10.69], [2.27, 8.4, 0.84], [10.5, 10.2, 3.95], [5.64, 3.87, 9.53], [2.11, 6.15, 2.81], [1.74, 7.36, 7.0], [8.25, 6.92, 2.14], [4.63, 1.82, 8.53], [3.55, 8.85, 5.69], [0.11, 2.85, 2.94], [3.8, 0.24, 2.98], [3.97, 4.7, 3.4], [1.14, 4.81, 7.06], [2.8, 0.46, 0.87], [1.65, 4.22, 4.41], [5.31, 3.6, 7.08], [9.72, 10.37, 10.4], [5.22, 9.37, 3.81], [1.76, 6.19, 0.25]], "Hf": [[7.23, 5.34, 7.31], [2.11, 3.78, 1.64], [9.92, 4.19, 5.4], [2.24, 8.78, 3.42], [9.78, 5.73, 0.27], [6.4, 9.71, 6.16], [1.01, 3.58, 9.44], [2.31, 2.27, 6.66], [10.36, 8.85, 8.16], [9.58, 7.57, 4.3], [6.55, 6.15, 10.62], [9.17, 0.84, 2.05], [8.64, 1.18, 5.23], [6.86, 2.49, 0.87], [3.42, 5.44, 6.05]]}}, "density": {"method": "The volume that VASP's r²SCAN gave after the learned potential's quench.", "known_error": "Against 31 measured amorphous metals it was 3% high on average, and its root-mean-square error in a change was 9%.", "g_per_cm3": 10.4}}